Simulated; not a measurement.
{"material": "ZnTe/In₀.₁₂₅Al₀.₁₂₅Ga₀.₇₅Sb on Al₀.₇₅Ga₀.₂₅Sb(110)", "family": "junctions between semiconductors of different families", "design": {"substrate": "Al0.75Ga0.25Sb", "face": "110", "first": "ZnTe", "second": "In0.125Al0.125Ga0.75Sb"}, "junction": "ZnTe/In₀.₁₂₅Al₀.₁₂₅Ga₀.₇₅Sb on Al₀.₇₅Ga₀.₂₅Sb(110)", "substrate": "Al0.75Ga0.25Sb", "face": "110", "method": "VASP. Each layer is strained to the substrate's lattice and relaxed in r²SCAN+rVV10. Its band edges are HSE06's, plus the shift that spin–orbit coupling gives the valence edge in r²SCAN. A superlattice of the two, relaxed in r²SCAN, lines them up. An alloy's conduction edge is the centre of its lowest unfolded valley. Its valence edge comes from the centre of its cell's three top levels, split again by the standard three-band formula, with its parents' calculated splitting under this strain and the cell's own strength of spin–orbit coupling.", "check_against_measurements": {"summary": "Against 14 measured junctions between families, the barrier for holes missed by 0.38 eV on average and by up to 0.75. Ten have germanium or its tin alloy as one side, six of them from one laboratory, and all ten steps came out too large in size. Only two join a III–V to a II–VI, and both came out about 0.2 eV too small. The other two, with silicon and copper chloride, came out 0.6 eV too small, and silicon-rich layers were left out of these rules after that was seen. Ten were measured on (001), where the offset depends on the interface's make-up, and all were calculated on (110). Barriers for electrons missed by 0.34 on average, their changes were no better than predicting none, and the gaps weren't scored.", "properties": {"barrier for holes": {"bar": "missed, with values 0.38 eV off on average against a bar of 0.34, though its error in a change is 0.17 where predicting no change has 0.49", "least_change_taken_as_resolved": "0.65 eV"}}, "failed": {"barrier for electrons": "an error in a change of 0.34 eV, against a bar of 0.17 and 0.33 for predicting no change"}}, "limits": "The atoms are at rest and the interfaces abrupt. Each layer is taken as coherent and uniform, whether or not it could be grown so. This method's gaps are mostly too small, by up to about 0.3 eV in cubic III–V compounds, 0.5 in cubic II–VI ones and 0.9 in ZnO, so it can close a narrow gap that is really open. Real interfaces between families mix and dope each other, which is left out. Against the centre of the top levels in cells of 256 atoms, in r²SCAN without spin–orbit coupling, an alloy's valence edge was mostly within 0.04 eV, but up to 0.12 too low in alloys of very unlike anions, whose highest, partly localised level lay up to 0.18 above it. The small cell also mixes the valleys, so the conduction edge can lie 0.3 eV above the cell's lowest level, and is then uncertain by about 0.1.", "definition": "A barrier is the step in energy that a carrier meets in passing from the first layer into the second, as the mean of the superlattice's two interfaces. For electrons it is the second layer's conduction edge less the first's, and for holes the first layer's valence edge less the second's.", "barriers_eV": {"HSE06": {"electrons": -0.518, "holes": -0.771}, "HSE06 with spin–orbit coupling": {"electrons": -0.518, "holes": -0.744}}, "alignment_as_calculated": "of type I, with both carriers in the second layer, though its smaller barrier is near enough to zero for the method's error to change the type", "first_layer": {"material": "ZnTe", "cell": "four atoms", "unstrained_a_by_Vegards_law_A": 6.087, "mean_strain_in_plane_percent": 1.05, "strain_along_growth_axis_percent": -0.75, "mean_tensile_stress_in_plane_GPa": 1.0, "mean_bond_lengths_A": {"Zn–Te": 2.648}, "band_gap_eV": {"HSE06": 2.115, "HSE06 with spin–orbit coupling": 1.871}, "HSE06_valleys_above_conduction_edge_eV": {"Γ": [-0.0], "L": [0.39, 0.39, 0.53, 0.53], "Δ": [0.78, 0.78, 0.81], "X": [0.85, 0.85, 0.8]}, "r2SCAN_splitting_of_top_two_valence_bands_eV": 0.081, "structure_before_relaxing": {"cell_A": [[4.349, 0.0, 0.0], [0.0, 6.151, 0.0], [0.0, 0.0, 4.277]], "symbols": ["Zn", "Te", "Zn", "Te"], "positions_A": [[0.0, 0.0, 1.069], [0.0, 1.538, 3.208], [2.175, 3.076, 3.208], [2.175, 4.613, 1.069]]}, "structure_after_relaxing": {"cell_A": [[4.349, 0.0, 0.0], [0.0, 6.151, 0.0], [0.0, 0.0, 4.272]], "symbols": ["Zn", "Te", "Zn", "Te"], "positions_A": [[0.0, -0.009, 1.068], [-0.0, 1.547, 3.204], [2.175, 3.066, 3.204], [2.175, 4.622, 1.068]]}}, "second_layer": {"material": "In0.125Al0.125Ga0.75Sb", "cell": "one special quasirandom structure of 32 atoms", "unstrained_a_by_Vegards_law_A": 6.168, "mean_strain_in_plane_percent": -0.28, "strain_along_growth_axis_percent": 0.22, "mean_tensile_stress_in_plane_GPa": -0.3, "mean_bond_lengths_A": {"Al–Sb": 2.665, "Ga–Sb": 2.651, "In–Sb": 2.777}, "band_gap_eV": {"HSE06": 0.825, "HSE06 with spin–orbit coupling": 0.609}, "HSE06_valleys_above_conduction_edge_eV": {"Γ": [0.0], "L": [0.25, 0.25, 0.22, 0.2], "Δ": [0.59, 0.59, 0.54], "X": [0.66, 0.66, 0.61]}, "splitting_of_top_two_valence_bands_from_its_parents_under_this_strain_eV": 0.023, "small_cells_own_highest_level_above_the_valence_edge_eV": -0.001, "structure_before_relaxing": {"cell_A": [[8.699, 0.0, 0.0], [0.0, 12.302, 0.0], [0.0, 0.0, 8.737]], "symbols": ["Al", "Sb", "Ga", "Sb", "Ga", "Sb", "Ga", "Sb", "Ga", "Sb", "Ga", "Sb", "Ga", "Sb", "Ga", "Sb", "In", "Sb", "Ga", "Sb", "Ga", "Sb", "In", "Sb", "Ga", "Sb", "Ga", "Sb", "Ga", "Sb", "Al", "Sb"], "positions_A": [[0.0, 0.0, 1.092], [0.0, 1.538, 3.276], [2.175, 3.076, 3.276], [2.175, 4.613, 1.092], [0.0, 0.0, 5.461], [0.0, 1.538, 7.645], [2.175, 3.076, 7.645], [2.175, 4.613, 5.461], [0.0, 6.151, 1.092], [0.0, 7.689, 3.276], [2.175, 9.226, 3.276], [2.175, 10.764, 1.092], [0.0, 6.151, 5.461], [0.0, 7.689, 7.645], [2.175, 9.226, 7.645], [2.175, 10.764, 5.461], [4.349, 0.0, 1.092], [4.349, 1.538, 3.276], [6.524, 3.076, 3.276], [6.524, 4.613, 1.092], [4.349, 0.0, 5.461], [4.349, 1.538, 7.645], [6.524, 3.076, 7.645], [6.524, 4.613, 5.461], [4.349, 6.151, 1.092], [4.349, 7.689, 3.276], [6.524, 9.226, 3.276], [6.524, 10.764, 1.092], [4.349, 6.151, 5.461], [4.349, 7.689, 7.645], [6.524, 9.226, 7.645], [6.524, 10.764, 5.461]]}, "structure_after_relaxing": {"cell_A": [[8.699, 0.0, 0.0], [0.0, 12.302, 0.0], [0.0, 0.0, 8.742]], "symbols": ["Al", "Sb", "Ga", "Sb", "Ga", "Sb", "Ga", "Sb", "Ga", "Sb", "Ga", "Sb", "Ga", "Sb", "Ga", "Sb", "In", "Sb", "Ga", "Sb", "Ga", "Sb", "In", "Sb", "Ga", "Sb", "Ga", "Sb", "Ga", "Sb", "Al", "Sb"], "positions_A": [[0.019, -0.022, 1.115], [0.004, 1.549, 3.288], [2.16, 3.106, 3.297], [2.174, 4.607, 1.095], [0.016, -0.016, 5.443], [0.088, 1.459, 7.643], [2.155, 3.103, 7.63], [2.161, 4.635, 5.461], [0.02, 6.171, 1.111], [0.016, 7.686, 3.293], [2.164, 9.201, 3.296], [2.098, 10.649, 1.101], [0.02, 6.174, 5.449], [0.005, 7.656, 7.637], [2.161, 9.195, 7.625], [2.174, 10.74, 5.446], [4.336, -0.017, 1.114], [4.351, 1.622, 3.363], [6.543, 3.112, 3.301], [6.524, 4.69, 1.181], [4.332, -0.015, 5.437], [4.26, 1.535, 7.558], [6.543, 3.102, 7.636], [6.533, 4.717, 5.383], [4.328, 6.173, 1.11], [4.336, 7.706, 3.282], [6.538, 9.203, 3.3], [6.606, 10.68, 1.103], [4.327, 6.176, 5.448], [4.339, 7.675, 7.647], [6.533, 9.204, 7.632], [6.523, 10.771, 5.455]]}}, "superlattice_before_relaxing": {"cell_A": [[8.699, 0.0, 0.0], [0.0, 12.302, 0.0], [0.0, 0.0, 34.572]], "symbols": ["Zn", "Te", "Zn", "Te", "Zn", "Te", "Zn", "Te", "Zn", "Te", "Zn", "Te", "Zn", "Te", "Zn", "Te", "Zn", "Te", "Zn", "Te", "Zn", "Te", "Zn", "Te", "Zn", "Te", "Zn", "Te", "Zn", "Te", "Zn", "Te", "Zn", "Te", "Zn", "Te", "Zn", "Te", "Zn", "Te", "Zn", "Te", "Zn", "Te", "Zn", "Te", "Zn", "Te", "Zn", "Te", "Zn", "Te", "Zn", "Te", "Zn", "Te", "Zn", "Te", "Zn", "Te", "Zn", "Te", "Zn", "Te", "Al", "Sb", "Ga", "Sb", "Ga", "Sb", "Ga", "Sb", "Ga", "Sb", "Ga", "Sb", "Ga", "Sb", "Ga", "Sb", "In", "Sb", "Ga", "Sb", "Ga", "Sb", "In", "Sb", "Ga", "Sb", "Ga", "Sb", "Ga", "Sb", "Al", "Sb", "Al", "Sb", "Ga", "Sb", "Ga", "Sb", "Ga", "Sb", "Ga", "Sb", "Ga", "Sb", "Ga", "Sb", "Ga", "Sb", "In", "Sb", "Ga", "Sb", "Ga", "Sb", "In", "Sb", "Ga", "Sb", "Ga", "Sb", "Ga", "Sb", "Al", "Sb"], "positions_A": [[8.699, 12.293, 1.068], [8.699, 1.547, 3.204], [2.175, 3.066, 3.204], [2.175, 4.622, 1.068], [8.699, 12.293, 5.34], [8.699, 1.547, 7.476], [2.175, 3.066, 7.476], [2.175, 4.622, 5.34], [8.699, 12.293, 9.612], [8.699, 1.547, 11.748], [2.175, 3.066, 11.748], [2.175, 4.622, 9.612], [8.699, 12.293, 13.884], [8.699, 1.547, 16.02], [2.175, 3.066, 16.02], [2.175, 4.622, 13.884], [8.699, 6.142, 1.068], [8.699, 7.698, 3.204], [2.175, 9.217, 3.204], [2.175, 10.773, 1.068], [8.699, 6.142, 5.34], [8.699, 7.698, 7.476], [2.175, 9.217, 7.476], [2.175, 10.773, 5.34], [8.699, 6.142, 9.612], [8.699, 7.698, 11.748], [2.175, 9.217, 11.748], [2.175, 10.773, 9.612], [8.699, 6.142, 13.884], [8.699, 7.698, 16.02], [2.175, 9.217, 16.02], [2.175, 10.773, 13.884], [4.349, 12.293, 1.068], [4.349, 1.547, 3.204], [6.524, 3.066, 3.204], [6.524, 4.622, 1.068], [4.349, 12.293, 5.34], [4.349, 1.547, 7.476], [6.524, 3.066, 7.476], [6.524, 4.622, 5.34], [4.349, 12.293, 9.612], [4.349, 1.547, 11.748], [6.524, 3.066, 11.748], [6.524, 4.622, 9.612], [4.349, 12.293, 13.884], [4.349, 1.547, 16.02], [6.524, 3.066, 16.02], [6.524, 4.622, 13.884], [4.349, 6.142, 1.068], [4.349, 7.698, 3.204], [6.524, 9.217, 3.204], [6.524, 10.773, 1.068], [4.349, 6.142, 5.34], [4.349, 7.698, 7.476], [6.524, 9.217, 7.476], [6.524, 10.773, 5.34], [4.349, 6.142, 9.612], [4.349, 7.698, 11.748], [6.524, 9.217, 11.748], [6.524, 10.773, 9.612], [4.349, 6.142, 13.884], [4.349, 7.698, 16.02], [6.524, 9.217, 16.02], [6.524, 10.773, 13.884], [0.019, 12.28, 18.203], [0.004, 1.549, 20.376], [2.16, 3.106, 20.384], [2.174, 4.607, 18.182], [0.016, 12.286, 22.531], [0.088, 1.459, 24.731], [2.155, 3.103, 24.718], [2.161, 4.635, 22.549], [0.02, 6.171, 18.198], [0.016, 7.686, 20.381], [2.164, 9.201, 20.383], [2.098, 10.649, 18.189], [0.02, 6.174, 22.537], [0.005, 7.656, 24.724], [2.161, 9.195, 24.713], [2.174, 10.74, 22.534], [4.336, 12.285, 18.201], [4.351, 1.622, 20.451], [6.543, 3.112, 20.388], [6.524, 4.69, 18.268], [4.332, 12.287, 22.525], [4.26, 1.535, 24.646], [6.543, 3.102, 24.724], [6.533, 4.717, 22.47], [4.328, 6.173, 18.197], [4.336, 7.706, 20.369], [6.538, 9.203, 20.388], [6.606, 10.68, 18.191], [4.327, 6.176, 22.536], [4.339, 7.675, 24.734], [6.533, 9.204, 24.719], [6.523, 10.771, 22.542], [0.019, 12.28, 26.945], [0.004, 1.549, 29.118], [2.16, 3.106, 29.127], [2.174, 4.607, 26.925], [0.016, 12.286, 31.273], [0.088, 1.459, 33.473], [2.155, 3.103, 33.46], [2.161, 4.635, 31.291], [0.02, 6.171, 26.941], [0.016, 7.686, 29.123], [2.164, 9.201, 29.126], [2.098, 10.649, 26.931], [0.02, 6.174, 31.279], [0.005, 7.656, 33.467], [2.161, 9.195, 33.456], [2.174, 10.74, 31.276], [4.336, 12.285, 26.944], [4.351, 1.622, 29.193], [6.543, 3.112, 29.131], [6.524, 4.69, 27.011], [4.332, 12.287, 31.267], [4.26, 1.535, 33.388], [6.543, 3.102, 33.466], [6.533, 4.717, 31.213], [4.328, 6.173, 26.94], [4.336, 7.706, 29.112], [6.538, 9.203, 29.13], [6.606, 10.68, 26.933], [4.327, 6.176, 31.278], [4.339, 7.675, 33.477], [6.533, 9.204, 33.462], [6.523, 10.771, 31.285]]}, "superlattice_after_relaxing": {"cell_A": [[8.699, 0.0, 0.0], [0.0, 12.302, 0.0], [0.0, 0.0, 34.572]], "symbols": ["Zn", "Te", "Zn", "Te", "Zn", "Te", "Zn", "Te", "Zn", "Te", "Zn", "Te", "Zn", "Te", "Zn", "Te", "Zn", "Te", "Zn", "Te", "Zn", "Te", "Zn", "Te", "Zn", "Te", "Zn", "Te", "Zn", "Te", "Zn", "Te", "Zn", "Te", "Zn", "Te", "Zn", "Te", "Zn", "Te", "Zn", "Te", "Zn", "Te", "Zn", "Te", "Zn", "Te", "Zn", "Te", "Zn", "Te", "Zn", "Te", "Zn", "Te", "Zn", "Te", "Zn", "Te", "Zn", "Te", "Zn", "Te", "Al", "Sb", "Ga", "Sb", "Ga", "Sb", "Ga", "Sb", "Ga", "Sb", "Ga", "Sb", "Ga", "Sb", "Ga", "Sb", "In", "Sb", "Ga", "Sb", "Ga", "Sb", "In", "Sb", "Ga", "Sb", "Ga", "Sb", "Ga", "Sb", "Al", "Sb", "Al", "Sb", "Ga", "Sb", "Ga", "Sb", "Ga", "Sb", "Ga", "Sb", "Ga", "Sb", "Ga", "Sb", "Ga", "Sb", "In", "Sb", "Ga", "Sb", "Ga", "Sb", "In", "Sb", "Ga", "Sb", "Ga", "Sb", "Ga", "Sb", "Al", "Sb"], "positions_A": [[8.732, 12.266, 1.009], [8.698, 1.478, 3.189], [2.173, 2.999, 3.184], [2.174, 4.576, 1.043], [8.698, 12.242, 5.334], [8.699, 1.492, 7.476], [2.175, 3.015, 7.464], [2.174, 4.562, 5.319], [8.7, 12.238, 9.612], [8.699, 1.476, 11.765], [2.175, 3.002, 11.736], [2.174, 4.567, 9.604], [8.699, 12.212, 13.903], [8.698, 1.52, 16.03], [2.17, 3.107, 16.08], [2.17, 4.561, 13.867], [8.724, 6.173, 1.003], [8.706, 7.636, 3.213], [2.174, 9.142, 3.215], [2.174, 10.681, 1.071], [8.7, 6.082, 5.339], [8.7, 7.643, 7.471], [2.175, 9.166, 7.465], [2.175, 10.725, 5.331], [8.7, 6.092, 9.608], [8.699, 7.65, 11.746], [2.176, 9.166, 11.741], [2.176, 10.717, 9.603], [8.7, 6.07, 13.863], [8.7, 7.608, 16.015], [2.161, 9.177, 16.069], [2.177, 10.697, 13.892], [4.316, 12.261, 1.044], [4.35, 1.484, 3.205], [6.525, 3.0, 3.228], [6.525, 4.671, 1.176], [4.35, 12.241, 5.337], [4.349, 1.494, 7.47], [6.525, 3.011, 7.481], [6.525, 4.564, 5.355], [4.349, 12.235, 9.596], [4.35, 1.481, 11.729], [6.524, 3.001, 11.736], [6.526, 4.569, 9.612], [4.349, 12.219, 13.859], [4.35, 1.586, 15.911], [6.529, 3.103, 16.058], [6.529, 4.566, 13.857], [4.325, 6.171, 0.998], [4.342, 7.636, 3.21], [6.524, 9.139, 3.198], [6.524, 10.739, 1.067], [4.349, 6.083, 5.339], [4.348, 7.642, 7.476], [6.525, 9.163, 7.463], [6.524, 10.717, 5.322], [4.35, 6.09, 9.617], [4.349, 7.641, 11.763], [6.523, 9.167, 11.742], [6.525, 10.717, 9.601], [4.349, 6.074, 13.9], [4.348, 7.64, 16.044], [6.537, 9.175, 16.077], [6.522, 10.696, 13.896], [-0.004, 12.324, 18.25], [-0.001, 1.617, 20.393], [2.155, 3.176, 20.411], [2.175, 4.629, 18.198], [0.018, 12.338, 22.532], [0.089, 1.516, 24.727], [2.155, 3.158, 24.73], [2.161, 4.698, 22.572], [-0.004, 6.13, 18.28], [0.005, 7.753, 20.38], [2.16, 9.283, 20.365], [2.08, 10.714, 18.16], [0.018, 6.238, 22.537], [0.001, 7.717, 24.728], [2.159, 9.251, 24.723], [2.172, 10.787, 22.541], [4.352, 12.29, 18.262], [4.348, 1.692, 20.461], [6.541, 3.181, 20.374], [6.523, 4.624, 18.163], [4.327, 12.341, 22.53], [4.258, 1.588, 24.656], [6.541, 3.157, 24.718], [6.531, 4.78, 22.461], [4.352, 6.135, 18.291], [4.343, 7.779, 20.372], [6.538, 9.287, 20.399], [6.618, 10.701, 18.176], [4.326, 6.241, 22.535], [4.341, 7.738, 24.734], [6.532, 9.267, 24.734], [6.522, 10.832, 22.562], [0.018, 12.343, 26.941], [0.004, 1.621, 29.102], [2.161, 3.174, 29.133], [2.175, 4.667, 26.93], [0.016, 12.365, 31.25], [0.091, 1.474, 33.475], [2.179, 3.06, 33.378], [2.171, 4.703, 31.298], [0.018, 6.225, 26.937], [0.015, 7.733, 29.121], [2.163, 9.256, 29.123], [2.096, 10.712, 26.936], [0.021, 6.254, 31.299], [-0.001, 7.728, 33.486], [2.178, 9.215, 33.368], [2.177, 10.824, 31.253], [4.337, 12.347, 26.965], [4.353, 1.694, 29.215], [6.544, 3.184, 29.144], [6.523, 4.745, 27.009], [4.337, 12.369, 31.295], [4.258, 1.469, 33.519], [6.52, 3.06, 33.412], [6.53, 4.784, 31.237], [4.33, 6.229, 26.929], [4.338, 7.763, 29.093], [6.54, 9.258, 29.136], [6.608, 10.741, 26.945], [4.331, 6.255, 31.265], [4.352, 7.716, 33.47], [6.522, 9.256, 33.409], [6.525, 10.85, 31.27]]}, "run_times": ["r²SCAN+rVV10 relaxation of a strained layer in VASP, 2 runs (4 to 32 atoms): 184 to 2,145 s each on 16 vCPUs (AMD EPYC, Intel Xeon).", "r²SCAN and HSE06 levels of a strained layer in VASP, 2 runs (4 to 32 atoms): 170 to 3,663 s each on 16 vCPUs (AMD EPYC).", "r²SCAN levels of a strained layer, without and with spin–orbit coupling, in VASP, 2 runs (4 to 32 atoms): 64 to 847 s each on 16 vCPUs (AMD EPYC).", "r²SCAN relaxation of the superlattice in VASP (128 atoms): 3,673 s on 60 vCPUs (AMD EPYC)."]}